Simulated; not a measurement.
{"formula": "Tl2Sc2ZrSe6", "space_group": "C2/m", "property": "spin–orbit splittings at the band edges", "method": {"name": "r²SCAN with spin–orbit coupling", "program": "dft", "known_error": "In our tests on 11 semiconductors with no atom heavier than tellurium, r²SCAN's split-off energies were typically 5% under the measured ones (in Carrier and Wei, arXiv:cond-mat/0403409), while its gaps are usually too narrow, and its spin splittings have had only one test against measurement (Sakano et al., arXiv:1205.3005)."}, "notes": ["The bands, and so the gap, were made self-consistent with spin–orbit coupling, with no atom moved.", "The crystal has an inversion, which with time reversal keeps every level twofold, so no band's spins are split.", "Coordinates of k are in the reciprocal axes of the conventional cell.", "The remaining notes are on the crystal's structure and ground state.", "Without spin–orbit coupling, a narrow gap in r²SCAN+rVV10 of a compound of Sb, Te, Hg or Tl can be too wide as well as too narrow."], "structure": {"cell": {"a": 6.696, "b": 11.621, "c": 8.051, "beta": 106.19}, "sites": [["Tl", "4g", 0, 0.166, 0], ["Sc", "4h", 0, 0.3321, 0.5], ["Zr", "2c", 0, 0, 0.5], ["Se", "4i", 0.2676, 0, 0.3023], ["Se", "8j", 0.233, 0.1647, 0.6976]], "relaxed_in": "r²SCAN+rVV10", "starting_structure": "a calculated one from the Alexandria database"}, "values": {"r²SCAN_gap_without_the_coupling_eV": 0.95, "r²SCAN_gap_with_the_coupling_eV": 0.88, "valence_top_at": "zone-boundary point k = (0, 0, 0.5)", "conduction_bottom_at": "zone-boundary point k = (0.5, 0.5, 0)", "valence_spin_splitting_meV": 0, "valence_spin_splitting_coefficient_α_eV_Å": 0, "conduction_spin_splitting_meV": 0, "conduction_spin_splitting_coefficient_α_eV_Å": 0}, "ground_state": {"method": "r²SCAN+rVV10", "program": "dft", "energy_above_hull_meV_per_atom": 1, "magnetic_order": "none"}, "notes_on_the_results": {"notes": ["Without the coupling, the valence edge at the zone-boundary point k = (0, 0, 0.5) has three levels within 510 meV. With it, the second pair of levels there lies 417 meV lower than the first, and the third 760 meV lower. The closest fit to one threefold level has a split-off energy of 427 meV. That doesn't count as a value, since levels so far apart may be unrelated, and fit by chance.", "Without the coupling, the conduction edge isn't a threefold level that lies clear of the other bands, so it gets no split-off energy."]}, "run_times": {"this_property": ["r²SCAN single point (11 atoms, 40 k-points): 13 s on 4 vCPUs (Intel Xeon).", "r²SCAN single point (11 atoms, 180 k-points): 14 s on 16 vCPUs (Intel Xeon).", "r²SCAN single point with band energies (11 atoms, 40 k-points, bands at 76 k-points): 14 s on 16 vCPUs (Intel Xeon).", "r²SCAN single point with band energies (11 atoms, 40 k-points, bands at 34 k-points): 20 s on 4 vCPUs (Intel Xeon).", "r²SCAN+SOC single point with band energies (11 atoms, 40 k-points, with a search for the band edges over many further k-points): 25 s on 16 vCPUs (Intel Xeon).", "Together these used 16 vCPU-minutes."]}}